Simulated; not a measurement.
{"formula": "ScZr2Ru5B2", "space_group": "P4/mbm", "property": "Bader charges", "method": {"name": "r²SCAN, with Bader's analysis of the density", "program": "our DFT code", "known_error": "In our tests on over 100 crystals, our DFT code's and VASP's mean charges of an element differed by 0.01 e in the median, and by about 0.3 e at most, in perchlorates, where our DFT code's match a calculation with all the electrons."}, "notes": ["Sites are numbered by element in the order of the structure's list, and are given only where an element's atoms differ by 0.05 e or more.", "A Bader charge is not an oxidation state: in a salt it's usually smaller, and in an alloy it also counts how the atoms share the space.", "Our own script averages the atoms' charges, and gives any maximum of the density on a bond between two like atoms of a non-metal or metalloid to those atoms.", "Electrons between the atoms, as in an electride, count as an atom's unless the density has a maximum there."], "structure": {"cell": {"a": 9.433, "c": 3.123}, "sites": [["Sc", "2a", 0, 0, 0], ["Zr", "4g", 0.1744, 0.6744, 0], ["Ru", "2c", 0, 0.5, 0.5], ["Ru", "8j", 0.0729, 0.2202, 0.5], ["B", "4g", 0.376, 0.876, 0]], "relaxed_in": "r²SCAN", "starting_structure": "a calculated one from the Alexandria database"}, "values": {"mean_charges_e": {"Sc": 1.45, "Zr": 1.67, "Ru": -0.83, "B": -0.33}, "charges_of_unlike_sites_e": {"Ru1": -0.51, "Ru2": -0.91}, "mean_basin_volumes_Å3": {"Sc": 9.5, "Zr": 12.7, "Ru": 17.7, "B": 7.9}}, "ground_state": {"method": "r²SCAN", "program": "our DFT code", "energy_above_hull_meV_per_atom": 33, "magnetic_order": "none"}, "run_times": {"this_property": ["Our DFT code, r²SCAN single point with Bader charges (20 atoms, 324 k-points): 23 s on 16 vCPUs (Intel Xeon)."]}}